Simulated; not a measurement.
{"fragment": "AlH2F", "formula": "AlH2F", "face": "Al₃Ti(110)", "about": "Part of a network of reactions for the thermal atomic layer deposition of Al3Ti on itself. The slab was cut from the crystal at rev-vdW-DF2's lattice (a = 3.833, c = 8.610 Å), and is 8.1 Å thick, with its lowest 57% of atoms held and Al outermost. In rev-vdW-DF2 it had the lowest surface energy of 23 endings of 9 low-index faces that aren't polar, each in its smallest cell, at chemical potentials midway between those of the film's equilibria with its two neighbouring solids. In rev-vdW-DF2's tests of this slab with Cl, CO and an adatom, a finer k-mesh than the energies' moved an energy of adsorption by up to 0.03 eV (1.9%), a wider cell (where the site was the same) by 0.007 eV (0.5%), and more held layers by 0.07 eV (4.5%), where the percentages are of those energies' mean size.", "method": "Plane-wave PAW DFT. rev-vdW-DF2 made the structures and vibrations, from starts that learned potentials proposed, and r²SCAN+rVV10, optB88-vdW and RPBE are single points on those structures. optB88-vdW is close kin to rev-vdW-DF2, so their agreement shows little, and RPBE has no dispersion, so it binds large fragments too weakly. A star marks what is adsorbed. Each fragment is alone in its cell on a clean face, where a film that grows is crowded and rough. Energies are electronic, with no zero-point energy unless they say so. The slab is Al66Ti18, with its lowest 48 atoms held, in a cell of 1.40 nm² by 25 Å, with a dipole correction. Its k-mesh is 2×2 shifted for structures and 3×3 shifted for energies, which are extrapolated from a Gaussian smearing of 0.2 eV. Each energy had a search for lower electronic states. rev-vdW-DF2's also tested for a magnet, and the other methods have spin only where it found one. Free molecules and solids were relaxed in rev-vdW-DF2 too, in cells and meshes of their own, and each method has one cutoff for them and the slab. Atoms count as bonded within 1.22 times the sum of their covalent radii plus 0.1 Å, and hollows of different stacking aren't told apart. Wavenumbers are with the slab held still, so by the reduced mass the stretch of a bond to one of its atoms is too low, by up to about half where that atom is much the lighter.", "search": "The learned potential PET-MAD relaxed 40 starts, which were made by docking it at random sites. It then tried 16 changes to the lowest. Another learned potential relaxed 96 more starts. DFT relaxed 5 of the proposed structures.", "known_errors": ["Against 9 binding energies of H, O and small molecules on Ru, Rh and Ir, derived from measurements, the mean absolute error was 0.33 eV (29% of the mean size) in rev-vdW-DF2, 0.49 (43%) in r²SCAN+rVV10, 0.33 (29%) in optB88-vdW and 0.29 (25%) in RPBE. In rev-vdW-DF2, all of them were too strong. RPBE's error is mostly that of NH₃ and two alkanes, which it binds too weakly or not at all. In rev-vdW-DF2, 7 differences between them of over 0.2 eV (0.61 on average) were 25% off, and 100% had the right sign. So rev-vdW-DF2 missed our pass mark (0.2 eV and 25%, with differences under 50% off and 85% right in sign). Trends between faces are barely tested. No measured case had a halogen, a precursor or a large ligand, or was on Mo or a compound.", "In all 26 whole reactions that were checked against tabulated enthalpies (of metal halides, carbonyls and RuO₄), all four methods put the way from the gaseous precursor to the film too far uphill, by a mean 1.6 to 1.9 eV a molecule (47% to 57% of the mean size). Their spread doesn't show this error, and how it's shared among the steps is unknown.", "A random 75 early fragments were searched again, about three times as hard and from another seed. In rev-vdW-DF2 that found a state over 0.1 eV lower (3% of a mean formation energy) in 6 of them, by at most 0.8 eV. The larger ones among them had had about 50 to 65 starts on PET-MAD, where later ones have 112."], "first_starts_that_became_something_else_on_PET-MAD": {"AlHF* + H*": 9, "AlF* + 2 H*": 1}, "adsorption_energy_eV": {"reaction": "AlH2F(g) → AlH2F*", "rev-vdW-DF2": -1.83, "r²SCAN+rVV10": -2.11, "optB88-vdW": -1.8, "RPBE": -1.39, "range": "0.72 eV, 40% of their mean size (0.31 eV without RPBE)", "signs": "agree"}, "formation_energy_eV": {"reaction": "Al(solid) + HF(g) + 0.5 H2(g) → AlH2F*", "rev-vdW-DF2": -2.27, "r²SCAN+rVV10": -2.44, "optB88-vdW": -2.47, "RPBE": -1.81, "range": "0.66 eV, 29% of their mean size (0.20 eV without RPBE)", "signs": "agree"}, "desorption": {"about": "Whole, by detailed balance with an ideal gas, assuming that every collision sticks with no barrier, on 15 sites a nm². It may react sooner. The adsorbate's atoms vibrate harmonically on a rigid slab, with imaginary modes and those under 50 cm⁻¹ raised to that, which understates the entropy of what is loosely bound.", "°C": [200, 300, 400], "rev-vdW-DF2_zero_point_change_on_adsorbing_eV": 0.04, "free_energy_of_adsorption_at_10_Pa_eV": {"rev-vdW-DF2": [-0.55, -0.29, -0.03], "r²SCAN+rVV10": [-0.82, -0.56, -0.31], "optB88-vdW": [-0.51, -0.25, 0.0], "RPBE": [-0.1, 0.16, 0.41]}, "log10_rate_constant_per_s": {"rev-vdW-DF2": [-1.8, 1.5, 3.7], "r²SCAN+rVV10": [-4.7, -0.9, 1.7], "optB88-vdW": [-1.4, 1.8, 4.0], "RPBE": [3.0, 5.4, 7.1], "range": [7.7, 6.3, 5.4], "range_without_RPBE": [3.3, 2.7, 2.3]}}, "in_rev-vdW-DF2": {"bonded": "Al to 4 Al and 1 Ti; F to 1 Al; H to 1 Al", "bonds_to_the_slab_Å": {"Al1–Al(s)": [2.69, 2.85, 2.99, 3.1], "Al1–Ti(s)": [2.78], "F2–Al(s)": [1.89], "H4–Al(s)": [1.75]}, "own_bonds_Å": {"Al1–F2": 1.87, "Al1–H3": 1.6, "Al1–H4": 1.82}, "bader_charge_e": -1.05, "bader_charges_e": {"Al1": 1.48, "F2": -0.97, "H3": -0.7, "H4": -0.85}, "work_function_eV": {"clean": 4.3, "with_it": 4.59}, "d_band_centre_of_the_bonded_atoms_when_clean_eV": 1.23, "largest_move_of_a_slab_atom_Å": 0.15, "wavenumbers_cm-1": "117 145 187 223 295 435 442 531 590 1069 1294 1831", "poses_and_their_eV_above_it_on_the_structures_mesh": [["Al to 4 Al and 1 Ti; F to 1 Al; H to 1 Al", 0.0], ["Al to 2 Al and 1 Ti; H to 1 Al (×2)", 0.06], ["Al to 3 Al and 1 Ti; F to 1 Al; H to 1 Al", 0.06], ["Al to 4 Al and 1 Ti; H to 1 Al (×2)", 0.1]], "structure_Å": "Al1 0.00 0.00 1.45; F2 1.11 -1.45 1.85; H3 -0.97 0.16 2.70; H4 1.16 1.36 1.76; Ti(s) -0.23 -0.10 -1.32; Al(s) -1.57 -2.21 -0.06; Al(s) 1.20 2.03 0.14; Al(s) 1.21 -2.21 0.13; Al(s) -1.58 2.04 -0.05"}, "run_times": ["a search for a fragment's poses with the learned potential PET-MAD (88 atoms): 172 s on 16 vCPUs (Intel Xeon).", "relaxations with a learned potential, and not DFT (88 atoms): 14 s on one shared H100.", "rev-vdW-DF2 relaxation of a slab, 6 runs (84 to 88 atoms): 22 to 95 s each on 16 vCPUs (AMD EPYC).", "rev-vdW-DF2 single point on a slab, with a search for lower electronic states, 4 runs (84 to 88 atoms): 16 to 228 s each on 16 vCPUs (AMD EPYC).", "r²SCAN+rVV10 single point on a slab, with a search for lower electronic states, 2 runs (84 to 88 atoms): 87 to 92 s each on 16 vCPUs (AMD EPYC).", "optB88-vdW single point on a slab, with a search for lower electronic states, 2 runs (84 to 88 atoms): 23 to 93 s each on 16 vCPUs (AMD EPYC, Intel Xeon).", "RPBE single point on a slab, with a search for lower electronic states, 2 runs (84 to 88 atoms): 21 to 22 s each on 16 vCPUs (AMD EPYC).", "rev-vdW-DF2 force constants of an adsorbate by finite differences in the DFT code (88 atoms): 213 s on 16 vCPUs (AMD EPYC)."]}